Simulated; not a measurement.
{"formula": "LiAlBr4", "space_group": "I-4", "property": "refractive index and optical absorption", "method": {"name": "r²SCAN+rVV10 by independent particles, moved to HSE06's gap, without excitons, local fields, phonons or spin–orbit coupling", "program": "dft", "known_error": "In our tests on 54 crystals with direct gaps over 1.2 eV, it missed the refractive index measured below the gap by 3% on average, while Abbe numbers were about a quarter too high, and absorption near the edge was often only half the measured."}, "notes": ["The onsets rest on HSE06's gap, which is too narrow in such halides, and leave out excitons, which lower a real edge and so take back part of that error. In our tests on five, that gap lay from 1.5 eV under the measured edge of absorption to 0.3 above it.", "The remaining notes are on the crystal's structure and ground state.", "The gap of a halide in r²SCAN+rVV10 is typically 25 to 35% too narrow, by our tests."], "structure": {"cell": {"a": 5.766, "c": 10.722}, "sites": [["Li", "2a", 0, 0, 0], ["Al", "2c", 0, 0.5, 0.25], ["Br", "8g", 0.2429, 0.2748, 0.128]], "relaxed_in": "r²SCAN+rVV10", "starting_structure": "a calculated one from the Open Quantum Materials Database"}, "values": {"refractive_index_at_long_wavelengths": 1.74, "electronic_permittivity": 3.02, "refractive_index_at_589_nm": 1.77, "birefringence_at_long_wavelengths": 0.001, "birefringence_at_589_nm": 0.001, "abbe_number": 38, "onset_of_direct_absorption_at_1_per_μm_eV": 5.89, "onset_above_band_gap_eV": 0.17, "onset_of_direct_absorption_at_10_per_μm_eV": 6.46, "direct_absorption_at_589_nm_per_μm": 0, "efficiency_of_an_ideal_solar_cell_0.5_μm_thick_by_direct_absorption_percent": 0.0}, "ground_state": {"method": "r²SCAN+rVV10", "program": "dft", "energy_above_hull_meV_per_atom": 7, "magnetic_order": "none"}, "notes_on_the_results": {"notes": ["Every transition is moved up by 0.62 eV, which makes the least direct gap 5.86 eV, as in HSE06. The band gap in HSE06 is 5.72 eV, and without phonons nothing is absorbed between the two.", "The transition across r²SCAN+rVV10's least direct gap, at Γ, is allowed: its Kane energy 2|p|²/m is 3.17 eV, as a mean over polarisations (0.00 across c and 9.5 along c). Another strong transition lies only 0.04 eV higher, and isn't counted.", "The polarisations' onsets lie close together: their spread, from where one reaches 1 per μm to where all do, is 0.04 eV.", "Up to 13 eV, the mean ε₂, smoothed by 0.1 eV, has peaks of 6.4 at 9.1 eV and 5.5 at 10.3 eV.", "The remaining notes are on the crystal's structure and ground state.", "The crystal lies 7 meV per atom above another structure of this formula, one built by analogy with a form of LiGaBr₄, in space group P2_1/c."]}, "run_times": {"this_property": ["HSE06 single point with band energies (6 atoms, 32 k-points, bands at 3 k-points): 11 s on 16 vCPUs (AMD EPYC).", "r²SCAN+rVV10 single point with independent-particle optics (6 atoms, 5×5×5 k-mesh, 49 bands, k·p interpolation between the k-points): 22 s on 4 vCPUs (AMD EPYC).", "r²SCAN+rVV10 single point with independent-particle optics (6 atoms, 5×5×5 k-mesh, 1 k-point for the optics, 18 empty bands): 13 s on 4 vCPUs (AMD EPYC).", "Together these used 5.3 vCPU-minutes."]}}